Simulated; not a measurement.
{"formula": "Sb2Se3", "space_group": "Pnma", "property": "a dopant's or impurity's charge states, levels and formation energy", "of": {"defect": "Rh on Sb's site", "site": ["Sb", "4c", 0.3552, 0.25, 0.9615]}, "series": ["Guests on Sb's site in Sb2Se3 (Pnma)", "Rh on Sb's site in different crystals"], "results": {"r²SCAN+rVV10": {"method": {"name": "r²SCAN+rVV10 supercell at one k-point, searched from several starting structures in PBEsol, corrected for its size, and set against HSE06's band edges, with the energies of the states that are stable or nearly so from a larger supercell of 120 atoms at four k-points", "program": "VASP 6.6.1 for the supercells and the alignment of the band edges, and our DFT code for the host's permittivities, gap in HSE06 and competing phases, with our own scripts for the search, the relaxations and the size correction", "known_error": "As it's run here, against 33 measured levels of 4d and 5d metals on a site (21 in Si or Ge), this method was 0.18 eV off on average, or 14% of the gap (35% at worst), and mostly too high, where guessing mid-gap is 26% off. Any that it didn't find in the gap (5) count as at its edge. That passed our mark. The tests of the method as it's run here weren't blind: the calculation, and our rules for which values count, were refined after results on those cases had been seen, though nothing was fitted to them. Formation energies were checked only for 8 interstitial 3d metals in Si, and were 0.43 eV (16%) from measured ones on average, and mostly too low.", "formation_energies": "They are VASP's, all shifted by under 0.01 eV, which is our DFT code's difference from it on single points at a charge of 0, each with its own elements. That is because VASP's PAW files here are lighter."}, "values": {"host_band_gap_in_HSE06_eV": 1.41, "stable_charges": null, "transition_levels": [{"charges": "+2/+1", "above_valence_band_eV": null, "below_conduction_band_eV": null}, {"charges": "+1/0", "above_valence_band_eV": null, "below_conduction_band_eV": null}, {"charges": "0/-4", "above_valence_band_eV": 1.16, "below_conduction_band_eV": 0.25}], "formation_energy_with_fermi_level_at_valence_band_top_eV": {"+2": 0.64, "+1": null, "0": 1.16, "-1": 2.34, "-2": 3.63, "-3": 5.26, "-4": 5.79}, "formation_energy_with_fermi_level_in_mid_gap_eV": null, "growth_for_these_energies": {"favours_the_defect": "most", "chemical_potentials_from_elements_at_0_K_eV": {"Rh": -1.31, "Sb": -0.48}, "in_equilibrium_with": ["solid RhSbSe₄ from Alexandria", "solid RhSbSe from the Materials Project"]}, "unpaired_electrons": {"+2": 0, "+1": 1, "0": 0, "-4": 0}}, "bader_charges": {"method": "Bader's partition of r²SCAN+rVV10's density in our DFT code, on VASP's structures and spins, in units of e. They are usually much smaller than formal charges.", "by_the_cell's_charge": {"+2": {"guest": 0.39, "atom_that_it_replaces": 1.0, "nearest_neighbours": [{"element": "Se", "count": 6, "mean_charge": -0.43, "in_the_perfect_crystal": -0.67}]}, "0": {"guest": 0.36, "atom_that_it_replaces": 1.0, "nearest_neighbours": [{"element": "Se", "count": 5, "mean_charge": -0.52, "in_the_perfect_crystal": -0.67}]}, "−4": {"guest": -0.18, "atom_that_it_replaces": 1.0, "nearest_neighbours": [{"element": "Sb", "count": 2, "mean_charge": 0.82, "in_the_perfect_crystal": 1.0}, {"element": "Se", "count": 3, "mean_charge": -0.67, "in_the_perfect_crystal": -0.69}]}}}, "second_code": {"method": "Our DFT code repeated the stable states in r²SCAN+rVV10 as single points on VASP's structures and spins, with its own PAW files and its own energies of the elements. It then searched each for a lower electronic state, with the spin free and the atoms held. The structures, the band edges, any change in a larger supercell and any hydrogen-like estimate are taken from the first calculation, so those aren't checked.", "levels_above_valence_band": {"(0/−4)": {"VASP_eV": 1.16, "dft_eV": 1.17, "difference_as_percent_of_the_gap": 1.1}}, "search_by_charge": {"+2": "It found no state more than 0.05 eV lower.", "0": "It found no state more than 0.05 eV lower.", "−4": "It found no state more than 0.05 eV lower."}}}, "HSE06": {"method": {"name": "HSE06 supercell at one k-point, with the atoms relaxed from where r²SCAN+rVV10 left them after a search in PBEsol, and corrected for its size, with r²SCAN+rVV10's changes of energy in a larger supercell of 120 atoms at four k-points", "program": "Our DFT code, after the semilocal runs in VASP 6.6.1, with our own scripts for the search, the relaxations and the size correction", "known_error": "As it's run here, against 33 measured levels of 4d and 5d metals on a site (21 in Si or Ge), this method was 0.12 eV off on average, or 10% of the gap (32% at worst), and mostly too high, where guessing mid-gap is 26% off. Any that it didn't find in the gap (6) count as at its edge. That passed our mark. The tests of the method as it's run here weren't blind: the calculation, and our rules for which values count, were refined after results on those cases had been seen, though nothing was fitted to them."}, "values": {"host_band_gap_eV": 1.44, "stable_charges": null, "transition_levels": [{"charges": "+2/0", "above_valence_band_eV": null, "below_conduction_band_eV": null}, {"charges": "0/-1", "above_valence_band_eV": 1.12, "below_conduction_band_eV": 0.32}, {"charges": "-1/-4", "above_valence_band_eV": 1.27, "below_conduction_band_eV": 0.17}]}}, "DD-RSH-CAM": {"method": {"name": "DD-RSH-CAM supercell at one k-point, with the atoms relaxed from where r²SCAN+rVV10 left them after a search in PBEsol, and corrected for its size, with r²SCAN+rVV10's changes of energy in a larger supercell of 120 atoms at four k-points", "program": "Our DFT code, after the semilocal runs in VASP 6.6.1, with our own scripts for the search, the relaxations and the size correction", "known_error": "As it's run here, against 31 measured levels of 4d and 5d metals on a site (21 in Si or Ge), this method was 0.17 eV off on average, or 13% of the gap (32% at worst), and mostly too high, where guessing mid-gap is 25% off. Any that it didn't find in the gap (6) count as at its edge. That passed our mark. It gave no value for 2 more. The tests of the method as it's run here weren't blind: the calculation, and our rules for which values count, were refined after results on those cases had been seen, though nothing was fitted to them."}, "values": {"host_band_gap_eV": 1.37, "stable_charges": null, "transition_levels": [{"charges": "+2/0", "above_valence_band_eV": null, "below_conduction_band_eV": null}, {"charges": "0/-1", "above_valence_band_eV": 0.98, "below_conduction_band_eV": 0.39}, {"charges": "-1/-4", "above_valence_band_eV": 1.28, "below_conduction_band_eV": 0.09}]}}}, "agreement": "This defect has no settled list of stable charges in r²SCAN+rVV10, HSE06 or DD-RSH-CAM, so the functionals aren't compared on those, or on whether it has donor or acceptor levels. Of the levels that can be compared, (0/−1) differs most: HSE06 and DD-RSH-CAM put it 78% and 72% of the way up their gaps, and differ by 6% of the gap. Levels that aren't settled in r²SCAN+rVV10, HSE06 and DD-RSH-CAM are left out of this comparison, and may differ more. These results aren't independent: the hybrids start from r²SCAN+rVV10's structures and spins, or from each other's, and try no other charge, and r²SCAN+rVV10 takes HSE06's band edges.", "explaining_quantities": {"about": "These are for the first supercell, and the charges that came out stable, except those whose energy is only an estimate. Each functional relaxes from the last one's structure, and stops once it's predicted to gain under 8 meV more (16 in r²SCAN, after its first step), so distances may be a few hundredths of an Å off its own minimum, or still the last one's. One k-point can split bonds that should be equal, by as much as 6% for a soft centre in a narrow gap, and so a splitting of that size doesn't show a real distortion. A guest's move off its site may be false too. Orbitals are Kohn–Sham ones at the supercell's one k-point, which misses the band edges, and count from that functional's own valence-band top with no correction for the cell's charge, so they aren't transition levels. The nearest atoms needn't all be bonded.", "host_band_edges_on_r²SCAN+rVV10's_structure_with_the_mean_potentials_aligned": {"r²SCAN+rVV10": {"valence_band_top_eV": 0.0, "conduction_band_bottom_eV": 1.09}, "HSE06": {"valence_band_top_eV": -0.21, "conduction_band_bottom_eV": 1.21}}, "host_static_permittivity_in_r²SCAN_principal_values": [12.8, 101.4, 108.6], "r²SCAN+rVV10": {"moments_and_shares": "within VASP's atomic spheres", "nearest_atoms_of_the_replaced_atom_Å": {"Se": [2.6, 2.8, 2.81, 2.99, 3.01]}, "by_charge": {"+2": {"is_settled": false, "nearest_atoms_Å": {"Se": [2.45, 2.52, 2.52, 2.55, 2.55, 2.56]}, "guest_off_its_site_Å": 0.39, "largest_move_of_a_host_atom_Å": 1.15, "the_cell's_moment_μB": 0, "highest_filled_orbital": {"eV": 0.05, "percent_on_the_guest": 20}, "lowest_empty_orbital": {"eV": 1.04, "percent_on_the_guest": 16}}, "0": {"is_settled": false, "nearest_atoms_Å": {"Se": [2.37, 2.5, 2.51, 2.51, 2.51]}, "guest_off_its_site_Å": 0.3, "largest_move_of_a_host_atom_Å": 0.41, "the_cell's_moment_μB": 0, "highest_filled_orbital": {"eV": -0.01, "percent_on_the_guest": 21}, "lowest_empty_orbital": {"eV": 1.06, "percent_on_the_guest": 47}}, "-4": {"is_settled": false, "nearest_atoms_Å": {"Se": [2.44, 2.53, 2.69], "Sb": [2.52, 2.58]}, "guest_off_its_site_Å": 1.9, "largest_move_of_a_host_atom_Å": 1.22, "the_cell's_moment_μB": 0, "highest_filled_orbital": {"eV": 0.35, "percent_on_the_guest": 20}, "lowest_empty_orbital": {"eV": 1.32, "percent_on_the_guest": 7}}}}, "HSE06": {"moments_and_shares": "Hirshfeld's and Voronoi's, in our DFT code", "nearest_atoms_of_the_replaced_atom_Å": {"Se": [2.58, 2.79, 2.8, 2.97, 2.99]}, "by_charge": {"+2": {"is_settled": false, "nearest_atoms_Å": {"Se": [2.43, 2.49, 2.5, 2.52, 2.53, 2.54]}, "guest_off_its_site_Å": 0.39, "largest_move_of_a_host_atom_Å": 1.18, "the_cell's_moment_μB": 0, "highest_filled_orbital": {"eV": 0.03, "percent_on_the_guest": 7}, "lowest_empty_orbital": {"eV": 1.54, "percent_on_the_guest": 7}}, "0": {"is_settled": false, "nearest_atoms_Å": {"Se": [2.36, 2.5, 2.5, 2.5, 2.51]}, "guest_off_its_site_Å": 0.29, "largest_move_of_a_host_atom_Å": 0.4, "the_cell's_moment_μB": 0, "highest_filled_orbital": {"eV": -0.08, "percent_on_the_guest": 7}, "lowest_empty_orbital": {"eV": 1.58, "percent_on_the_guest": 29}}, "-1": {"is_settled": false, "nearest_atoms_Å": {"Se": [2.51, 2.51, 2.51, 2.52, 2.6]}, "guest_off_its_site_Å": 0.28, "largest_move_of_a_host_atom_Å": 0.43, "the_cell's_moment_μB": 1, "moment_on_the_guest_μB": 0.66, "highest_filled_orbital": {"eV": 0.49, "percent_on_the_guest": 32}, "lowest_empty_orbital": {"eV": 1.75, "percent_on_the_guest": 5}}, "-4": {"is_settled": false, "nearest_atoms_Å": {"Se": [2.42, 2.52, 2.68], "Sb": [2.51, 2.56]}, "guest_off_its_site_Å": 1.88, "largest_move_of_a_host_atom_Å": 1.23, "the_cell's_moment_μB": 0, "highest_filled_orbital": {"eV": 0.34, "percent_on_the_guest": 8}, "lowest_empty_orbital": {"eV": 1.75, "percent_on_the_guest": 2}}}}, "DD-RSH-CAM": {"moments_and_shares": "Hirshfeld's and Voronoi's, in our DFT code", "nearest_atoms_of_the_replaced_atom_Å": {"Se": [2.58, 2.79, 2.8, 2.98, 3.0]}, "by_charge": {"+2": {"is_settled": false, "nearest_atoms_Å": {"Se": [2.42, 2.49, 2.5, 2.52, 2.54, 2.55]}, "guest_off_its_site_Å": 0.4, "largest_move_of_a_host_atom_Å": 1.18, "the_cell's_moment_μB": 0, "highest_filled_orbital": {"eV": -0.01, "percent_on_the_guest": 4}, "lowest_empty_orbital": {"eV": 1.46, "percent_on_the_guest": 6}}, "0": {"is_settled": false, "nearest_atoms_Å": {"Se": [2.36, 2.5, 2.5, 2.51, 2.51]}, "guest_off_its_site_Å": 0.3, "largest_move_of_a_host_atom_Å": 0.41, "the_cell's_moment_μB": 0, "highest_filled_orbital": {"eV": -0.11, "percent_on_the_guest": 4}, "lowest_empty_orbital": {"eV": 1.54, "percent_on_the_guest": 25}}, "-1": {"is_settled": false, "nearest_atoms_Å": {"Se": [2.52, 2.52, 2.53, 2.54, 2.63]}, "guest_off_its_site_Å": 0.28, "largest_move_of_a_host_atom_Å": 0.41, "the_cell's_moment_μB": 1, "moment_on_the_guest_μB": 0.76, "highest_filled_orbital": {"eV": 0.31, "percent_on_the_guest": 24}, "lowest_empty_orbital": {"eV": 1.66, "percent_on_the_guest": 5}}, "-4": {"is_settled": false, "nearest_atoms_Å": {"Se": [2.42, 2.52, 2.69], "Sb": [2.51, 2.56]}, "guest_off_its_site_Å": 1.88, "largest_move_of_a_host_atom_Å": 1.22, "the_cell's_moment_μB": 0, "highest_filled_orbital": {"eV": 0.29, "percent_on_the_guest": 6}, "lowest_empty_orbital": {"eV": 1.68, "percent_on_the_guest": 2}}}}}, "structure": {"host": {"relaxed_in": "r²SCAN+rVV10", "relaxed_by": "our DFT code", "cell": {"a": 12.011, "b": 3.989, "c": 11.609}, "sites": [["Sb", "4c", 0.0304, 0.25, 0.171], ["Sb", "4c", 0.3552, 0.25, 0.9615], ["Se", "4c", 0.0531, 0.25, 0.6286], ["Se", "4c", 0.2104, 0.25, 0.3061], ["Se", "4c", 0.3721, 0.25, 0.5542]], "starting_structure": "a measured one from the Crystallography Open Database"}, "defect_in_r²SCAN+rVV10": {"supercell_vectors_Å": [[0.0, 0.0, -11.609], [0.0, -11.966, 0.0], [-12.011, 0.0, 0.0]], "the_16_nearest_atoms_from_the_guest_by_charge_Å": {"+2, not settled": [["Se", 2.14, 0.05, -1.2], ["Se", 0.84, 1.81, 1.53], ["Se", -1.39, -1.66, -1.29], ["Se", -0.91, 1.74, -1.63], ["Se", 0.96, -1.79, 1.54], ["Se", -2.13, -1.07, 0.96], ["Sb", 3.29, 1.97, 0.48], ["Sb", 3.33, -1.94, 0.45], ["Sb", -0.28, 3.95, -0.16], ["Sb", -0.27, -3.97, -0.04], ["Se", -3.03, 2.42, 0.9], ["Sb", 1.1, 1.94, -3.42], ["Se", -1.98, 0.25, 3.72], ["Sb", 1.88, 0.15, 3.85], ["Se", 2.03, -3.92, -1.24], ["Se", -0.14, -0.09, -4.71]], "0, not settled": [["Se", 2.13, 0.0, -1.06], ["Se", -0.91, 1.72, -1.58], ["Se", -0.91, -1.73, -1.57], ["Se", 0.76, -1.75, 1.64], ["Se", 0.75, 1.78, 1.61], ["Se", -2.99, 1.96, 1.08], ["Se", -3.01, -2.03, 1.09], ["Sb", 3.25, -1.95, 0.75], ["Sb", 3.26, 1.98, 0.72], ["Sb", -0.31, -3.9, 0.03], ["Sb", -0.31, 3.9, 0.02], ["Sb", 1.13, 1.95, -3.34], ["Sb", 1.13, -1.98, -3.35], ["Se", -2.04, 0.0, 4.01], ["Sb", 1.84, 0.03, 4.24], ["Se", 2.07, -4.02, -1.05]], "-4, not settled": [["Se", -0.66, 0.9, 2.16], ["Sb", 2.26, 1.06, -0.38], ["Se", 1.06, -0.91, -2.11], ["Sb", -1.06, 2.19, -0.85], ["Se", -0.23, -2.51, 0.93], ["Sb", 2.09, -2.78, -0.15], ["Sb", 0.97, -0.89, 3.33], ["Se", 3.13, -0.85, 1.65], ["Se", -2.27, 1.0, -2.87], ["Se", 1.08, 3.03, -2.19], ["Se", -4.06, 0.95, 0.21], ["Sb", -0.06, 0.99, -4.27], ["Se", 2.91, 2.95, 1.64], ["Sb", 0.79, 3.03, 3.3], ["Se", -3.18, -1.09, 3.1], ["Se", -2.24, -2.91, -2.73]]}}}, "notes": {"on all the methods": ["Charges from +2 to −4 were calculated, in a supercell of 60 atoms whose images lie 11.6 Å apart. There, at one mean-value k-point, away from Γ, VASP relaxed 201 defect structures with PBEsol, and then, with r²SCAN+rVV10, the best at each charge that the defect held. A relaxation stops, often at its first step in the second functional, once it is predicted to gain under 4 meV more in the first or 8 meV in the second (16 after its first step), and that gain is counted. One that runs out of steps may have up to 50 meV left. The size correction (after Kumagai and Oba) uses a static permittivity of 13 to 109 by axis. Of the structures in PBEsol, 60 began from random distortions on the reported site, at charges of +2, +1, 0, −1, −2, −3 and −4, and 18 of these came to no usable end. Where PBEsol left other forms near the best there, the lowest few were relaxed in r²SCAN+rVV10 too. Last, 13 in PBEsol began from the best structure of a nearby charge. That stage, with its finds carried to nearby charges, lowered the first supercell's own state by 0.53 eV at +2, 0.22 eV at −2 and 0.38 eV at −4. Since the first supercell's size can decide between close structures, two more of them, at a charge of −4, were relaxed in r²SCAN+rVV10 in a larger one too. No clearly lower state came of that. Each of two sites of Sb had its own search through the charges. The numbers here are for the site Sb2, on which the defect costs least in r²SCAN+rVV10, to within 0.1 eV, in mid-gap.", "The levels on the other site are only for information, and are from r²SCAN+rVV10's energies in the first supercell, counted from HSE06's valence-band top. On Sb1 it costs 0.03 eV more in mid-gap, and has (+3/0) at 0.20 eV; (0/−2) at 0.92 eV; (−2/−4) at 1.19 eV.", "An electron that might trap itself beside it wasn't sought.", "Only the nearest neighbours are listed, so longer bonds may be left out.", "An element's sites are numbered in the order in which the structure lists them.", "Every value leaves out spin–orbit coupling, which in r²SCAN+rVV10 narrows the host's gap by 0.09 eV (8%).", "The host was relaxed with its symmetry kept. On a coarser k-mesh that both codes took, VASP's gap with the supercell's PAW files differs from our DFT code's in HSE06 by −0.030 eV (−2.1%), and in DD-RSH-CAM by −0.054 eV (−4.0%). The conduction-band bottom is set by our DFT code's gap, so depths below it from VASP's cells would change by as much against VASP's own.", "DD-RSH-CAM's share of exact exchange comes from the electronic permittivity in r²SCAN, and wasn't made self-consistent. Fitted to the screening in the random-phase approximation on r²SCAN's bands, its inverse range is 1.19 Å⁻¹.", "The search can still miss a lower structure. In 91 settled defects of a random sample, twelve further random starting structures at each charge that they held lowered the least energy at some Fermi level by over 0.1 eV in 11, in r²SCAN's first supercell. The median of those falls was 0.4 eV (17% of the gap), and the largest 1.9 eV. Counting unstable charges too, 27 of 424 states fell by over 0.1 eV. This record's values include no such further random structures.", "At a charge of −2 and −4, the stage with random starts replaced the search's earlier state, for a gain of under 0.5 eV. That earlier state may not have gone on to any larger supercell or hybrid, where it could be the lower. ", "To scale any error here, 0.1 eV is 7.1% of this crystal's gap in HSE06. The tests and other runs of ours that the methods' notes cite mostly used earlier builds of the programs."], "on r²SCAN+rVV10": ["Aligned by the mean electrostatic potential, HSE06's valence-band top lies 0.21 eV below r²SCAN+rVV10's, and its conduction-band bottom 0.12 eV above r²SCAN+rVV10's, whose gap is 1.09 eV with the supercell's settings. Unless it is said below, a deep level stays put while those edges move, so its depth changes by that edge's shift.", "With r²SCAN+rVV10, VASP also relaxed the states that are stable or nearly so in a larger supercell, of 120 atoms whose images lie 16.7 Å apart, and corrected them likewise. That changed their energies by −0.08 eV at +2, −0.08 eV at +1, −0.08 eV at 0, −0.04 eV at −1, +0.18 eV at −2, +0.17 eV at −3 and +0.22 eV at −4. In that cell they and the perfect crystal were last relaxed with four k-points in place of one, which by itself changed their energies by up to 0.01 eV, except that a state with a trapped or a widely spread carrier kept one, and takes that change from a state without it. The results include those changes, while the structures and the relaxation that follows a capture are the first cell's. Any other charge takes the change of the nearest one that was repeated. Counting from the valence-band top, the first cell alone gave (+2/0) at 0.25 eV; (0/−4) at 1.08 eV. Not all of that is settled.", "The level (0/−4) takes more than one electron at once (negative U), and there the charge −1 lies 0.03 eV higher, −2 lies 0.15 eV higher and −3 lies 0.64 eV higher.", "At a charge of 0, it has 5 Se at 2.37 to 2.51 Å, where Sb had 5 Se at 2.60 to 2.99 Å, and lies 0.3 Å off the site. At a charge of +2, it has 6 Se at 2.45 to 2.56 Å, where Sb had 5 Se at 2.60 to 2.99 Å, and lies 0.4 Å off the site, and one Se atom has moved 1.1 Å towards the defect's site, and two Se have formed a bond of 2.44 Å. At a charge of −4, it has 3 Se at 2.44 to 2.69 Å and 2 Sb at 2.52 to 2.58 Å, where Sb had 5 Se at 2.60 to 2.99 Å (of which 2 Se are now 3.79 to 4.57 Å away), and lies 1.9 Å off the site, and one Se atom has moved 1.2 Å off its site.", "At a charge of −2 it or the atoms near it can rearrange, but the best such structure that was found misses being stable by 0.15 eV where it comes nearest: it has 6 Se at 2.46 to 2.56 Å, where Sb had 5 Se at 2.60 to 2.99 Å, and lies 0.4 Å off the site, and one Se atom has moved 1.1 Å towards the defect's site.", "The following capture's numbers are only for information, and aren't settled, since the energy of one of its two charges isn't. At a charge of +2 the defect can capture an electron from the conduction-band bottom, which frees 0.90 eV. The atoms then move, by 20.0 amu^½ Å in mass-weighted distance, and give 1.02 eV to phonons, which is more than that, so it gives off no light. By the forces that set off that motion, the phonons' mean energy is 4 meV, and so the Huang–Rhys factor is 227. The two states' parabolas cross 0.00 eV up, which is the classical barrier to capture without light. Any error in HSE06's gap passes into these energies. This capture is at the level (+2/+1), 0.51 eV above the valence-band top and 0.90 eV below the conduction-band bottom. That isn't among the levels above, since the state at a charge of +1 misses being stable by 0.25 eV where it comes nearest. In that state, with one unpaired electron and 32% of the atoms' spin on one Rh and one Se, it has 5 Se at 2.38 to 2.51 Å, where Sb had 5 Se at 2.60 to 2.99 Å, and lies 0.3 Å off the site.", "At a charge of 0 at least one starting structure didn't settle, or moved atoms too far out for this cell, and is left out. Where Rh has a partly filled d or f shell, its levels are less sure, since r²SCAN misplaces such a shell. At a charge of +1 the search's last stage found a form 0.3 eV lower in PBEsol. It isn't counted, since it moved atoms too far out for this cell, may have distorted the crystal as a whole, or didn't settle in r²SCAN+rVV10, so such a state isn't ruled out, and the energy and levels at that charge may be off by as much. That near the conduction-band bottom, and at so high a charge, (0/−4) may not lie in the gap at all, given the error of the correction for the cell's size. The search stops at a charge of +2, though the defect may have more electrons to lose. So a level may be missing, and the formation energy too high where the Fermi level is low.", "At a charge of +1 a lower form was found that couldn't be counted, so its energy and levels aren't settled. That charge may be the lowest in mid-gap, so the energy there isn't settled.", "These numbers aren't settled, and are only for information. The charges that came out stable are +2, 0 and −4. With the Fermi level at the valence-band top, the formation energy came out at 1.15 eV at a charge of +1. Counted from the valence-band top, the runs put the level (+2/0) at 0.26 eV. In mid-gap the formation energy came out at 1.16 eV.", "The chemical potentials rest on energies at 0 K in r²SCAN+rVV10, by our DFT code, of the elements, the host and any competing phases, each relaxed within its symmetry and searched for lower magnetic states in small cells. Those phases were picked from lists of known and predicted crystals by earlier calculations and learned potentials' estimates, so one may have been missed. Unmeasured cells that seem to be only the host with a little of the guest weren't counted.", "The potentials depend on a compound of which our lists have no measured structure. If it isn't really so stable, the defect would usually cost less."], "on HSE06": ["Our DFT code then relaxed the perfect cell and seven of the defect's structures in HSE06, on the same lattice but without dispersion forces. The perfect cell's atoms moved by up to 0.03 Å, which gained 0.14 eV, and the defect's structures were given the same moves beforehand. The valence-band top and the gap of 1.44 eV are HSE06's by our DFT code for the crystal's own cell, whose atoms were relaxed likewise, but on a k-mesh and with its symmetry kept. That widened the gap by 0.03 eV.", "The study in r²SCAN has these doubts. At a charge of +1 a lower form was found that couldn't be counted, so its energy and levels aren't settled. That charge may be the lowest in mid-gap, so the energy there isn't settled. The hybrid started only from its structures, so a level beside a charge of +1 isn't settled here either.", "At each structure's end our DFT code searched for a lower electronic state, with the net spin free. The atoms were held in that search, so it can miss a state that is lower only once they have moved. For the states that count it found none more than 0.03 eV lower.", "With r²SCAN+rVV10, VASP also relaxed the states that are stable or nearly so in a larger supercell, of 120 atoms whose images lie 16.7 Å apart, and corrected them likewise. That changed their energies by −0.08 eV at +2, −0.08 eV at +1, −0.08 eV at 0, −0.04 eV at −1, +0.18 eV at −2, +0.17 eV at −3 and +0.22 eV at −4. In that cell they and the perfect crystal were last relaxed with four k-points in place of one, which by itself changed their energies by up to 0.01 eV, except that a state with a trapped or a widely spread carrier kept one, and takes that change from a state without it. HSE06 wasn't run in that cell, and its energies at those charges are given the same changes. Any other charge takes the change of the nearest one that was repeated.", "As the Fermi level rises through the gap, the defect's charge seems to go from +2 to 0, then −1, then −4. (+2/0) isn't settled, and came out 0.32 eV above the valence-band top and 1.12 eV below the conduction-band bottom. It takes more than one electron at once (negative U), and there the charge +1 lies 0.27 eV higher. (0/−1) lies 1.12 eV above the valence-band top and 0.32 eV below the conduction-band bottom. (−1/−4) lies 1.27 eV above the valence-band top and 0.17 eV below the conduction-band bottom. It takes more than one electron at once (negative U), and there the charge −2 lies 0.26 eV higher and −3 lies 0.64 eV higher.", "Counting from the valence-band top, the study from r²SCAN+rVV10's energies, in HSE06's gap of 1.41 eV on r²SCAN's structure, has (+2/0) at 0.26 eV; (0/−4) at 1.16 eV. Not all of that study's levels are settled.", "At a charge of 0, it has 5 Se at 2.36 to 2.51 Å, where Sb had 5 Se at 2.57 to 2.98 Å, and lies 0.3 Å off the site. At a charge of −1, with one unpaired electron and 65% of the atoms' spin on one Rh, it has 5 Se at 2.51 to 2.60 Å, where Sb had 5 Se at 2.57 to 2.98 Å, and lies 0.3 Å off the site. At a charge of +2, it has 6 Se at 2.43 to 2.54 Å, where Sb had 5 Se at 2.57 to 2.98 Å, and lies 0.4 Å off the site, and one Se atom has moved 1.2 Å towards the defect's site, and two Se have formed a bond of 2.38 Å. At a charge of −4, it has 3 Se at 2.42 to 2.68 Å and 2 Sb at 2.51 to 2.56 Å, where Sb had 5 Se at 2.57 to 2.98 Å (of which 2 Se are now 3.75 to 4.58 Å away), and lies 1.9 Å off the site, and one Se atom has moved 1.2 Å off its site.", "At a charge of −2 it can rearrange, but the best such structure that was found misses being stable by 0.26 eV where it comes nearest: it has 6 Se at 2.47 to 2.54 Å, where Sb had 5 Se at 2.57 to 2.98 Å, and lies 0.4 Å off the site, and one Se atom has moved 1.2 Å towards the defect's site.", "The defect's own relaxation in HSE06 gained 0.07 eV at +2, 0.02 eV at +1, 0.02 eV at 0, 0.05 eV at −1, 0.07 eV at −2, 0.09 eV at −3 and 0.05 eV at −4.", "The following capture's numbers are only for information, and aren't settled, since one of its two states isn't counted as stable. At a charge of +2 the defect can capture an electron from the conduction-band bottom, which frees 0.85 eV. The atoms then move, by 20.2 amu^½ Å in mass-weighted distance, and give 0.93 eV to phonons, which is more than that, so it gives off no light. By the forces that set off that motion, the phonons' mean energy is 5 meV, and so the Huang–Rhys factor is 186. The two states' parabolas cross 0.00 eV up, which is the classical barrier to capture without light. Any error in HSE06's gap passes into these energies. This capture is at the level (+2/+1), 0.59 eV above the valence-band top and 0.85 eV below the conduction-band bottom. That isn't among the levels above, since the state at a charge of +1 misses being stable by 0.27 eV where it comes nearest. In that state, with one unpaired electron and 65% of the atoms' spin on one Rh and seven Se, it has 5 Se at 2.37 to 2.50 Å, where Sb had 5 Se at 2.57 to 2.98 Å, and lies 0.3 Å off the site.", "At a charge of 0 at least one starting structure didn't settle, or moved atoms too far out for this cell, and is left out. Where Rh has a partly filled d or f shell, its levels are less sure, since its starting structures and spins come from semilocal functionals, and a hybrid too can misplace such a shell. At a charge of +1 the search's last stage found a form 0.3 eV lower in PBEsol. It isn't counted, since it moved atoms too far out for this cell, may have distorted the crystal as a whole, or didn't settle in r²SCAN+rVV10, so such a state isn't ruled out, and the energy and levels at that charge may be off by as much. That near the conduction-band bottom, and at so high a charge, (−1/−4) may not lie in the gap at all, given the error of the correction for the cell's size. The search stops at a charge of +2, though the defect may have more electrons to lose. So a level may be missing where the Fermi level is low."], "on DD-RSH-CAM": ["Our DFT code then relaxed the perfect cell and seven of the defect's structures in DD-RSH-CAM, on the same lattice but without dispersion forces. The perfect cell's atoms moved by up to 0.03 Å, which gained 0.07 eV, and the defect's structures were given the same moves beforehand. The valence-band top and the gap of 1.37 eV are DD-RSH-CAM's by our DFT code for the crystal's own cell, whose atoms were relaxed likewise, but on a k-mesh and with its symmetry kept. That widened the gap by 0.02 eV. DD-RSH-CAM's share of exact exchange falls from 100% at short range to 7% at long range, which is the inverse of the crystal's electronic permittivity, and is half way between at 0.4 Å.", "The study in r²SCAN has these doubts. At a charge of +1 a lower form was found that couldn't be counted, so its energy and levels aren't settled. That charge may be the lowest in mid-gap, so the energy there isn't settled. The hybrid started only from its structures, so a level beside a charge of +1 isn't settled here either.", "At each structure's end our DFT code searched for a lower electronic state, with the net spin free. The atoms were held in that search, so it can miss a state that is lower only once they have moved. For the states that count it found none more than 0.03 eV lower.", "With r²SCAN+rVV10, VASP also relaxed the states that are stable or nearly so in a larger supercell, of 120 atoms whose images lie 16.7 Å apart, and corrected them likewise. That changed their energies by −0.08 eV at +2, −0.08 eV at +1, −0.08 eV at 0, −0.04 eV at −1, +0.18 eV at −2, +0.17 eV at −3 and +0.22 eV at −4. In that cell they and the perfect crystal were last relaxed with four k-points in place of one, which by itself changed their energies by up to 0.01 eV, except that a state with a trapped or a widely spread carrier kept one, and takes that change from a state without it. DD-RSH-CAM wasn't run in that cell, and its energies at those charges are given the same changes. Any other charge takes the change of the nearest one that was repeated.", "As the Fermi level rises through the gap, the defect's charge seems to go from +2 to 0, then −1, then −4. (+2/0) isn't settled, and came out 0.27 eV above the valence-band top and 1.11 eV below the conduction-band bottom. It takes more than one electron at once (negative U), and there the charge +1 lies 0.24 eV higher. (0/−1) lies 0.98 eV above the valence-band top and 0.39 eV below the conduction-band bottom. (−1/−4) lies 1.28 eV above the valence-band top and 0.09 eV below the conduction-band bottom. It takes more than one electron at once (negative U), and there the charge −2 lies 0.29 eV higher and −3 lies 0.59 eV higher.", "Counting from the valence-band top, the study from r²SCAN+rVV10's energies, in HSE06's gap of 1.4 eV, has (+2/0) at 0.26 eV; (0/−4) at 1.16 eV. That puts (+2/0) 1.16 eV and (0/−4) 0.25 eV below HSE06's conduction-band bottom. Not all of that study's levels are settled.", "At a charge of 0, it has 5 Se at 2.36 to 2.51 Å, where Sb had 5 Se at 2.57 to 2.98 Å, and lies 0.3 Å off the site. At a charge of −1, with one unpaired electron and 74% of the atoms' spin on one Rh, it has 5 Se at 2.52 to 2.63 Å, where Sb had 5 Se at 2.57 to 2.98 Å, and lies 0.3 Å off the site. At a charge of +2, it has 6 Se at 2.42 to 2.55 Å, where Sb had 5 Se at 2.57 to 2.98 Å, and lies 0.4 Å off the site, and one Se atom has moved 1.2 Å towards the defect's site, and two Se have formed a bond of 2.39 Å. At a charge of −4, it has 3 Se at 2.42 to 2.69 Å and 2 Sb at 2.51 to 2.56 Å, where Sb had 5 Se at 2.57 to 2.98 Å (of which 2 Se are now 3.74 to 4.57 Å away), and lies 1.9 Å off the site, and one Se atom has moved 1.2 Å off its site.", "At a charge of −2 it can rearrange, but the best such structure that was found misses being stable by 0.29 eV where it comes nearest: it has 6 Se at 2.46 to 2.54 Å, where Sb had 5 Se at 2.57 to 2.98 Å, and lies 0.4 Å off the site, and one Se atom has moved 1.2 Å towards the defect's site.", "The defect's own relaxation in DD-RSH-CAM gained 0.04 eV at +2, 0.01 eV at +1, 0.01 eV at 0, 0.06 eV at −1, 0.03 eV at −2, 0.09 eV at −3 and 0.04 eV at −4.", "The following capture's numbers are only for information, and aren't settled, since one of its two states isn't counted as stable. At a charge of +2 the defect can capture an electron from the conduction-band bottom, which frees 0.87 eV. The atoms then move, by 20.2 amu^½ Å in mass-weighted distance, and give 0.92 eV to phonons, which is more than that, so it gives off no light. By the forces that set off that motion, the phonons' mean energy is 5 meV, and so the Huang–Rhys factor is 198. The two states' parabolas cross 0.00 eV up, which is the classical barrier to capture without light. Any error in DD-RSH-CAM's gap passes into these energies. This capture is at the level (+2/+1), 0.50 eV above the valence-band top and 0.87 eV below the conduction-band bottom. That isn't among the levels above, since the state at a charge of +1 misses being stable by 0.24 eV where it comes nearest. In that state, with one unpaired electron, it has 5 Se at 2.36 to 2.51 Å, where Sb had 5 Se at 2.57 to 2.98 Å, and lies 0.3 Å off the site.", "At a charge of 0 at least one starting structure didn't settle, or moved atoms too far out for this cell, and is left out. Where Rh has a partly filled d or f shell, its levels are less sure, since its starting structures and spins come from semilocal functionals, and a hybrid too can misplace such a shell. At a charge of +1 the search's last stage found a form 0.3 eV lower in PBEsol. It isn't counted, since it moved atoms too far out for this cell, may have distorted the crystal as a whole, or didn't settle in r²SCAN+rVV10, so such a state isn't ruled out, and the energy and levels at that charge may be off by as much. That near the valence-band top, and at so high a charge, (+2/0) may not lie in the gap at all, given the error of the correction for the cell's size. That near the conduction-band bottom, and at so high a charge, (−1/−4) may not lie in the gap at all, given the error of the correction for the cell's size. The search stops at a charge of +2, though the defect may have more electrons to lose. So a level may be missing where the Fermi level is low."]}, "run_times": ["HSE06 single point, with a search for lower states, in our DFT code, 2 runs (60 atoms): 369 to 779 s each on 8 vCPUs (Intel Xeon).", "HSE06 relaxation, with a search for lower states, in our DFT code, 10 runs (60 atoms): 395 to 3,743 s each on 8 vCPUs (AMD EPYC, Intel Xeon).", "HSE06 band edges of the host in our DFT code, 2 runs (20 atoms): 41 to 64 s each on 16 vCPUs (AMD EPYC, Intel Xeon).", "HSE06 relaxation of the host's own cell in our DFT code (20 atoms): 90 s on 8 vCPUs (AMD EPYC).", "DD-RSH-CAM single point, with a search for lower states, in our DFT code, 2 runs (60 atoms): 796 to 1,598 s each on 8 vCPUs (AMD EPYC, Intel Xeon).", "DD-RSH-CAM relaxation, with a search for lower states, in our DFT code, 10 runs (60 atoms): 618 to 2,338 s each on 8 vCPUs (AMD EPYC, Intel Xeon).", "DD-RSH-CAM band edges of the host in our DFT code, 2 runs (20 atoms): 62 to 90 s each on 16 vCPUs (AMD EPYC, Intel Xeon).", "DD-RSH-CAM relaxation of the host's own cell in our DFT code (20 atoms): 147 s on 8 vCPUs (AMD EPYC).", "HSE06 single point of a reference in our DFT code, 2 runs (1 to 2 atoms): 16 to 64 s each on 8 vCPUs (AMD EPYC, Intel Xeon).", "r²SCAN+rVV10 single point, with a search for lower states, in our DFT code, 4 runs (60 atoms): 104 to 170 s each on 8 vCPUs (Intel Xeon).", "r²SCAN+rVV10 single point of a reference in our DFT code, 2 runs (1 to 2 atoms): 3 to 10 s each on 8 vCPUs (AMD EPYC)."]}